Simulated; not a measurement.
{"material": "amorphous Ge₁₉As₁₀Te₇₁", "family": "selector and phase-change alloys", "design": {"base": "Te", "second": "As", "second_percent": 10, "third": "Ge", "third_percent": 19, "fourth": null, "fourth_percent": 0}, "nominal_atomic_percent": {"As": 10.0, "Ge": 19.0, "Te": 71.0}, "method": "One cell of this glass, which learned potentials quenched from the melt and DFT then relaxed. One cell's values scatter about the glass's. The melts were cooled under a load, which was chosen to bring six trial glasses near their measured densities. So fast a quench leaves more disorder than a real glass has, and the composition may really crystallise or unmix. The cells were relaxed in r²SCAN+rVV10 at one k-point, without spin, first by VASP and then more tightly by our DFT code, which moved this cell's atoms by up to 0.42 Å. The density, the neighbours, the spectrum and HSE06's levels are our DFT code's, of the cells as it left them. The moduli, the formation energy and any dielectric constant are VASP's, of the cells as VASP had left them. A cell counts as relaxed if no force is over 0.15 eV/Å. A learned potential proposes how the ions follow a strain or a field, and directions in which it slides are pinned. That can leave one cell's modulus a fifth too high. The moduli are Voigt's averages, an upper bound. Neighbours are counted within 0.4 Å of the sum of their covalent radii but not across four-membered rings, and their means are over the atoms. The mean bond length averages each kind of bond's median. The formation energy is from the elements' crystals and molecules, whose runs had their own cutoff and k-meshes, with no correction. The electrons' responses are plain r²SCAN's. The spectrum is our DFT code's, of independent electrons on a 2×2×2 mesh, with the empty bands raised by HSE06's shift. Tauc's line is fitted where α is 100,000 to 400,000 per cm. The index is at 1550 nm, from that spectrum alone. The index leaves out the defects' absorption, below the Tauc gap or under 0.25 eV in r²SCAN. From that cut up to the foot of the range of Tauc's fit, or to 0.2 eV above the cut if that is higher, ε₂ is capped by a curve of Tauc's form, (1 − cut/E)², which is scaled to meet the spectrum there, so that ε₂ falls to zero with no step. That shape is a choice. The cut, and the share of ε₂ that the cap keeps, are the whole glass's. A nearly gapless cell's index can be a fifth from the others'. In plain r²SCAN this cell's gap is 0.42 eV at Γ, but 0.28 eV on the spectrum's mesh, so a gap at Γ overstates its band gap.", "check_against_measurements": {"summary": "Against measurements on chalcogenide films and glasses, this method's mean error, and its root-mean-square error in a change, were: density 3% low and 4% (32 cases, and 1 with no value); Young's modulus 14% low and 20% (32 cases); index 7% high and 11% (18 cases); dielectric constant κ 4% high and 24% (8 cases, and 2 with no value); Tauc gap 22% low and 29% (27 cases). Over amorphous materials of all sorts, they were 1% high and 2% for 50 bond lengths, and 1% high and 13% for 53 coordination numbers. Between like materials the Tauc gap did no better than predicting no change. There were too few cases to judge dielectric constant κ. No formation energy or thermal conductivity was compared. The check didn't have the cap on the spectrum, or our DFT code's relaxation, spectra and levels, so the errors with those are untested.", "properties": {"density": {"bar": "met", "least_change_taken_as_resolved": "10%"}, "Young's modulus": {"bar": "missed, with an error in a change of 20%, against a bar of 13% and 44% for predicting no change", "least_change_taken_as_resolved": "22%"}, "refractive index": {"bar": "missed, with an error in a change of 11%, against a bar of 3.5% and 22% for predicting no change", "least_change_taken_as_resolved": "13%"}, "mean bond length": {"bar": "missed, with an error in a change of 2.7% among films, against a bar of 2% and 22% for predicting no change", "least_change_taken_as_resolved": "4%"}, "mean coordination number": {"bar": "missed, with an error in a change of 13% (15% among films), against a bar of 10% and 69% for predicting no change", "least_change_taken_as_resolved": "17%"}}, "failed": {"Tauc gap, between like materials": "an error in a change of 29%, against a bar of 9% and 24% for predicting no change"}}, "atoms_in_the_cell": {"As": 10, "Ge": 19, "Te": 71}, "density_g_per_cm3": 5.437, "youngs_modulus_gpa": null, "mean_coordination": 2.58, "mean_bond_length_angstrom": 2.681, "formation_energy_ev_per_atom": 0.078, "refractive_index": 4.439, "tauc_gap_ev": 0.541, "bulk_modulus_gpa": null, "shear_modulus_gpa": null, "hse06_gap_between_levels_at_gamma_ev": 0.662, "failures": ["It gave no response to a field. As VASP had left it, its gap in r²SCAN is under 0.25 eV, which is too narrow for a finite field."], "structure_from_the_learned_potential": {"cubic_cell_side_angstrom": 14.995, "positions_angstrom": {"As": [[5.644, 0.732, 6.715], [9.625, 1.038, 13.798], [8.625, 7.83, 3.335], [2.658, 13.72, 6.934], [9.049, 2.146, 0.971], [4.115, 8.468, 7.226], [8.196, 12.341, 12.439], [0.509, 12.373, 7.085], [14.58, 2.452, 6.143], [10.653, 7.388, 1.951]], "Ge": [[11.169, 7.073, 5.536], [4.287, 8.525, 3.821], [4.461, 4.247, 13.178], [13.351, 9.416, 0.229], [3.222, 0.706, 12.931], [12.627, 13.869, 1.706], [11.061, 6.309, 12.292], [11.951, 1.961, 3.149], [14.692, 11.236, 1.333], [1.698, 9.518, 13.844], [4.067, 2.507, 6.006], [7.032, 6.908, 1.68], [7.625, 3.946, 0.038], [4.898, 12.078, 14.269], [8.551, 9.243, 11.241], [2.539, 12.377, 10.384], [14.579, 12.681, 12.247], [3.423, 6.238, 6.369], [9.688, 12.279, 8.803]], "Te": [[0.164, 13.364, 14.817], [3.581, 12.793, 4.656], [5.284, 8.844, 1.418], [11.921, 8.85, 3.788], [8.355, 6.625, 10.924], [7.324, 10.016, 13.438], [12.186, 0.849, 14.263], [7.983, 6.639, 8.166], [4.804, 6.814, 13.042], [5.759, 0.687, 3.311], [6.751, 3.137, 12.715], [7.381, 13.03, 1.532], [2.006, 10.097, 1.414], [14.221, 7.061, 0.955], [13.116, 4.016, 9.097], [12.932, 2.829, 11.669], [5.385, 1.05, 9.273], [14.365, 14.989, 5.191], [13.509, 5.22, 13.858], [10.631, 1.067, 9.017], [2.956, 3.45, 11.217], [2.261, 7.786, 9.732], [12.103, 13.818, 12.208], [0.165, 6.311, 11.817], [2.191, 6.893, 14.066], [3.494, 10.722, 12.25], [9.326, 5.562, 4.53], [2.52, 6.584, 3.942], [7.713, 10.566, 9.137], [5.8, 0.505, 0.564], [4.371, 12.526, 8.547], [5.491, 4.703, 5.982], [9.442, 13.326, 14.658], [11.158, 3.648, 1.298], [3.132, 14.028, 0.226], [2.43, 10.271, 4.641], [5.191, 3.809, 9.542], [11.099, 9.686, 11.688], [10.439, 12.921, 6.377], [8.888, 3.045, 8.242], [10.293, 3.694, 11.958], [3.226, 3.553, 0.401], [10.512, 14.816, 3.152], [14.262, 9.74, 12.796], [1.234, 2.294, 13.847], [9.149, 11.141, 2.916], [7.908, 1.92, 5.92], [13.942, 14.222, 8.048], [5.989, 13.741, 12.441], [12.71, 6.569, 10.095], [13.34, 5.718, 6.04], [11.764, 2.995, 5.505], [8.553, 6.373, 14.568], [3.082, 1.959, 3.665], [6.198, 8.488, 5.578], [14.671, 8.064, 7.001], [10.314, 8.528, 7.517], [8.073, 11.923, 5.319], [5.076, 7.447, 9.439], [12.762, 10.023, 6.732], [13.708, 12.029, 3.528], [1.483, 14.658, 11.11], [0.712, 10.917, 9.273], [1.752, 5.311, 8.17], [14.272, 1.002, 2.377], [8.643, 14.381, 9.893], [6.016, 4.511, 2.063], [10.72, 9.43, 0.243], [2.034, 2.356, 7.614], [12.005, 11.618, 9.848], [0.669, 3.692, 4.119]]}}, "structure_relaxed_by_dft": {"cubic_cell_side_angstrom": 15.062, "positions_angstrom": {"As": [[5.694, 0.749, 6.768], [9.532, 0.722, 13.964], [8.754, 7.845, 3.29], [2.731, 13.658, 7.104], [8.924, 2.0, 0.995], [4.199, 8.53, 7.125], [8.196, 12.338, 12.526], [0.616, 12.268, 7.274], [14.987, 2.373, 6.395], [10.786, 7.542, 1.903]], "Ge": [[11.151, 6.832, 5.521], [4.477, 8.563, 3.721], [4.411, 4.326, 13.168], [13.518, 9.51, 0.268], [3.27, 0.776, 13.152], [12.834, 13.973, 1.807], [11.074, 6.302, 12.299], [12.079, 1.984, 3.151], [14.877, 11.259, 1.459], [1.718, 9.655, 13.84], [4.075, 2.486, 6.067], [7.165, 6.929, 1.638], [7.794, 3.986, 15.032], [4.926, 12.185, 14.49], [8.605, 9.233, 11.157], [2.696, 12.501, 10.562], [14.864, 12.846, 12.376], [3.427, 6.33, 6.237], [9.731, 12.223, 8.711]], "Te": [[0.124, 13.505, 15.057], [3.645, 12.819, 4.794], [5.523, 8.979, 1.338], [12.271, 8.565, 3.891], [8.396, 6.609, 10.914], [7.418, 9.943, 13.403], [12.146, 0.916, 14.355], [7.863, 6.513, 8.145], [4.82, 6.892, 13.032], [5.817, 0.435, 3.339], [6.715, 3.141, 12.803], [7.162, 13.442, 1.676], [2.169, 10.204, 1.347], [14.415, 7.131, 0.905], [13.173, 4.063, 9.146], [13.029, 2.929, 11.732], [5.538, 1.166, 9.336], [14.471, 15.018, 5.367], [13.577, 5.312, 13.856], [10.765, 1.004, 9.114], [2.907, 3.553, 11.193], [2.151, 7.878, 9.416], [12.404, 13.841, 12.296], [0.078, 6.462, 11.821], [2.222, 7.043, 14.118], [3.609, 10.763, 12.334], [9.409, 5.444, 4.208], [2.613, 6.705, 3.76], [7.696, 10.575, 9.11], [6.125, 1.262, 0.667], [4.448, 12.41, 8.668], [5.462, 4.726, 5.905], [9.452, 13.201, 14.741], [11.42, 3.407, 1.075], [3.004, 14.011, 0.199], [2.614, 10.265, 4.541], [5.14, 3.918, 9.564], [11.046, 9.923, 11.82], [10.283, 13.011, 6.282], [9.001, 2.969, 8.294], [10.388, 3.717, 11.926], [3.057, 3.722, 0.3], [10.628, 14.876, 3.145], [14.309, 9.962, 12.892], [1.176, 2.335, 13.869], [7.357, 11.233, 3.466], [7.942, 1.938, 5.977], [14.087, 14.155, 8.099], [6.018, 13.758, 12.593], [12.788, 6.644, 10.079], [13.183, 5.318, 6.078], [11.604, 2.963, 5.509], [8.642, 6.484, 14.572], [3.082, 1.838, 3.748], [6.353, 8.392, 5.536], [14.48, 8.172, 6.857], [10.036, 8.316, 7.383], [7.585, 12.842, 5.685], [4.991, 7.515, 9.408], [12.52, 10.075, 6.75], [13.874, 12.067, 3.641], [1.667, 14.828, 11.188], [0.706, 11.112, 9.623], [1.676, 5.506, 7.992], [14.424, 1.021, 2.468], [8.945, 14.281, 10.091], [6.079, 4.524, 1.877], [10.931, 9.706, 0.38], [2.133, 2.045, 7.782], [12.078, 11.319, 9.6], [0.908, 3.668, 4.343]]}}, "structure_as_vasp_had_left_it": {"cubic_cell_side_angstrom": 15.07, "positions_angstrom": {"As": [[5.703, 0.732, 6.813], [9.54, 0.616, 13.911], [8.711, 7.818, 3.22], [2.841, 13.689, 7.118], [8.964, 1.906, 0.965], [4.214, 8.524, 7.158], [8.244, 12.279, 12.512], [0.697, 12.32, 7.26], [14.95, 2.406, 6.355], [10.731, 7.424, 1.836]], "Ge": [[11.218, 6.971, 5.455], [4.46, 8.563, 3.749], [4.381, 4.34, 13.18], [13.48, 9.498, 0.312], [3.253, 0.925, 12.973], [12.708, 13.986, 1.685], [11.051, 6.334, 12.302], [11.991, 1.959, 3.219], [14.83, 11.307, 1.482], [1.711, 9.679, 13.895], [4.075, 2.47, 6.105], [7.08, 6.842, 1.645], [7.685, 3.857, 15.06], [5.02, 12.341, 14.671], [8.638, 9.233, 11.106], [2.686, 12.502, 10.595], [14.886, 12.798, 12.458], [3.452, 6.312, 6.28], [9.784, 12.258, 8.606]], "Te": [[0.228, 13.504, 0.022], [3.709, 12.762, 4.817], [5.459, 8.918, 1.338], [12.005, 8.794, 3.758], [8.454, 6.605, 10.853], [7.443, 9.876, 13.365], [12.155, 0.803, 14.265], [8.007, 6.614, 8.062], [4.808, 6.9, 13.048], [5.854, 0.368, 3.434], [6.643, 3.075, 12.804], [7.228, 13.484, 1.654], [2.11, 10.192, 1.409], [14.437, 7.118, 0.941], [13.155, 4.11, 9.133], [13.029, 2.951, 11.708], [5.491, 1.143, 9.385], [14.469, 15.05, 5.3], [13.557, 5.368, 13.904], [10.72, 0.998, 9.288], [2.877, 3.57, 11.186], [2.24, 7.817, 9.526], [12.399, 13.78, 12.261], [0.088, 6.469, 11.868], [2.208, 7.054, 14.156], [3.605, 10.877, 12.464], [9.455, 5.48, 4.276], [2.627, 6.666, 3.803], [7.74, 10.606, 9.07], [5.78, 1.068, 0.733], [4.5, 12.441, 8.748], [5.486, 4.706, 5.941], [9.49, 13.117, 14.744], [11.195, 3.325, 1.111], [3.241, 14.36, 0.293], [2.583, 10.24, 4.602], [5.153, 3.907, 9.581], [11.1, 9.904, 11.732], [10.426, 13.177, 6.216], [9.0, 2.986, 8.376], [10.382, 3.732, 11.965], [2.977, 3.728, 0.28], [10.513, 14.889, 3.197], [14.309, 9.943, 12.94], [1.109, 2.36, 13.806], [7.658, 11.249, 3.418], [7.978, 1.922, 6.067], [14.129, 14.192, 8.041], [6.094, 13.743, 12.621], [12.79, 6.678, 10.102], [13.277, 5.486, 6.062], [11.628, 3.068, 5.528], [8.496, 6.348, 14.548], [3.071, 1.81, 3.794], [6.351, 8.429, 5.55], [14.618, 8.14, 6.929], [10.161, 8.426, 7.368], [7.73, 12.858, 5.628], [5.077, 7.515, 9.425], [12.776, 10.139, 6.733], [13.804, 12.128, 3.669], [1.584, 14.815, 11.183], [0.764, 11.088, 9.569], [1.733, 5.459, 8.065], [14.312, 1.052, 2.377], [8.818, 14.246, 9.977], [5.988, 4.452, 1.918], [10.872, 9.504, 0.194], [2.077, 2.039, 7.778], [12.122, 11.423, 9.595], [0.933, 3.661, 4.305]]}}, "notes_on_the_results": {"why_null": "Values of youngs_modulus_gpa, bulk_modulus_gpa and shear_modulus_gpa that aren't known to be sound are left out."}, "run_times": ["melt and quench on a learned NEP in LAMMPS, and an anneal on PET-MAD-S 1.6, 6 runs (100 atoms): 865 to 895 s each on 4 vCPUs (AMD EPYC).", "r²SCAN+rVV10 relaxation in our DFT code, 6 runs (100 atoms): 81 to 244 s each on 8 vCPUs (AMD EPYC).", "r²SCAN optical spectrum and HSE06 levels in our DFT code, 6 runs (100 atoms): 126 to 303 s each on 16 vCPUs (AMD EPYC, Intel Xeon)."]}